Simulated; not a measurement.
{"formula": "ZrSe2", "space_group": "P-3m1", "property": "the band gap in LAK, TASK, mTASK or HLE17, semilocal stand-ins for a hybrid", "method": {"name": "a meta-GGA made for gaps, starting from the crystal as relaxed in r²SCAN+rVV10", "program": "VASP 6.6.1", "settings": {"functional": "HLE17"}, "run_in": "HLE17", "in_general": "Each meta-GGA is self-consistent on the ground state's structure and magnetic order, without spin–orbit coupling. In our tests against measured gaps, mean errors for s–p semiconductors and wide-gap insulators were: TASK +0.1 and −0.5 eV, mTASK +0.4 and +0.5, LAK −0.2 and −2.4, HLE17 −0.3 and −1.7, and r²SCAN −0.6 and −2.5. All were low for oxides with empty d shells, and TASK averaged −0.7 in oxides and fluorides. VASP gives the levels, and our own scripts find the band edges. Any check in GPAW calls Libxc through a wrapper of our own for LAK and HLE17, and makes some of its PAW files afresh.", "caveats": ["HLE17's authors scaled its exchange and correlation empirically, partly to match semiconductors' measured band gaps, and this crystal may have been among those used."]}, "values": {"band_gap_in_HLE17_in_eV": 0.68, "excess_of_the_least_direct_gap_over_the_band_gap_in_HLE17_in_eV": 0.55}, "structure": {"cell": {"a": 3.788, "c": 6.183}, "sites": [["Zr", "1a", 0, 0, 0], ["Se", "2d", "1/3", "2/3", 0.2537]], "relaxed_in": "r²SCAN+rVV10", "starting_structure": "a calculated one from the Materials Project"}, "notes_on_the_results": {"notes": ["Band gap in HLE17, by VASP, on the structure that r²SCAN+rVV10 gave: 0.68 eV, indirect, from Γ to L. The least direct gap is 1.23 eV, at Γ.", "Band gap in r²SCAN+rVV10 itself, by our DFT code in the ground state: 0.59 eV, indirect, from Γ to L."]}, "run_times": {"this_calculation": ["VASP, HLE17 ground state and band-edge search (3 atoms, 288 k-points): 55 s on 16 vCPUs (Intel Xeon)."]}}